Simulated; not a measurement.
{"formula": "BaZn2Ti2O7", "space_group": "Imm2", "property": "second-order optical susceptibility", "method": {"name": "r²SCAN perturbation theory to third order, for the electrons at low frequency with the ions held", "program": "The DFT code, with our own scripts for the figures over directions", "known_error": "In our tests on 17 crystals with gaps over 1.5 eV in r²SCAN, a main entry was typically 15% from the one measured with infrared light and at worst 3 times it, in NaNO₂, and small entries were far rougher."}, "notes": ["The response has local fields but no excitons, and keeps r²SCAN's own gap, which is about 2.8 eV on its k-mesh, though a mesh can miss the band edges.", "d is half of χ⁽²⁾, in Voigt's notation with x, y and z along a, b and c. Symmetry, and Kleinman's at low frequency, gives the entries that aren't listed, and all change sign in the inverted crystal.", "A powder's d is Kurtz and Perry's root mean square over orientations, which ignores phase matching. The largest d is a size, without its sign.", "Miller's ratio is the powder's d over the cube of the mean linear susceptibility.", "A direction in square brackets is a lattice vector's.", "r²SCAN can make the gap of an oxide of Zn far too narrow and the electrons' response too large, as in our tests it made ZnO's d₃₃ three times what Zu et al. (arXiv:2304.14532) measured.", "The remaining notes are on the crystal's structure and ground state.", "The gap in r²SCAN is typically 20 to 30% too narrow, by our tests."], "structure": {"cell": {"a": 3.765, "b": 16.279, "c": 4.946}, "sites": [["Ba", "2a", 0, 0, 0], ["Zn", "4d", 0, 0.2658, 0.4761], ["Ti", "4d", 0, 0.3856, 0.9916], ["O", "2b", 0, 0.5, 0.8976], ["O", "4d", 0, 0.1189, 0.4083], ["O", "4d", 0, 0.2683, 0.8793], ["O", "4d", 0, 0.3842, 0.352]], "relaxed_in": "r²SCAN", "starting_structure": "a calculated one from the Alexandria database"}, "values": {"powder_d_pm_per_V": 8.82, "largest_d_with_pump_and_harmonic_polarised_alike_pm_per_V": 10.3, "light_polarised_for_that_d": "along [012]", "d_pm_per_V": {"d32": -9.59, "d31": -9.18, "d33": 4.84}, "refractive_indices_for_light_polarised": {"along a": 2.245, "along b": 2.135, "along c": 2.039}, "miller_ratio_pm_per_V": 0.191}, "ground_state": {"method": "r²SCAN", "program": "dft", "energy_above_hull_meV_per_atom": 59, "magnetic_order": "none"}, "run_times": {"this_property": ["r²SCAN DFPT Raman tensors and χ⁽²⁾ with their ground state (12 atoms, 4×4×4 k-mesh, 6×6×6 k-mesh for the density and further k-points of its own for the field's response): 1.8 min on 16 vCPUs (Intel Xeon)."]}}